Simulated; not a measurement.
{"formula": "Mn3FeP4", "space_group": "Pm", "property": "plasma frequency and Fermi velocity", "method": {"name": "r²SCAN", "program": "The DFT code and BoltzTraP2 26.3.1", "known_error": "In our tests on 28 metals, its plasma frequencies missed the measured ones by 13% in the median and were mostly too high, most of all in the magnets Fe and FeSn, at 1.7 and 2.6 times the measured."}, "notes": ["BoltzTraP2 interpolated the bands from 771 irreducible k-points. The sums over the Fermi surface are at 300 K, without spin–orbit coupling. The plasma frequency is Drude's, unscreened. All electrons are taken to have one mean free path λ, which isn't calculated. Correlations that make electrons heavier are left out.", "These are the figures of the magnetic order that is given, and can change much with that order.", "The remaining notes are on the crystal's structure and ground state.", "r²SCAN puts the magnetic metals Cr, Fe and Co too low in energy beside many of their compounds, so one that has been made can seem unstable, most of all where that element is among its competing phases.", "r²SCAN can give a metal moments that are too large, or that the real one lacks, and can choose the wrong order."], "values": {"plasma_frequency_eV": 1.76, "rms_fermi_velocity_1e5_m_per_s": 1.98, "resistivity_times_mean_free_path_1e-16_ohm_m2": 35.2, "lowest_plasma_frequency_eV": 1.24, "highest_plasma_frequency_eV": 2.1, "resistivity_times_mean_free_path_along_best_axis_1e-16_ohm_m2": 27.9, "resistivity_times_mean_free_path_along_worst_axis_1e-16_ohm_m2": 65.4}, "structure": {"cell": {"a": 5.198, "b": 3.183, "c": 5.83, "beta": 90.17}, "sites": [["Mn", "1a", 0, 0, 0], ["Mn", "1a", 0.4984, 0, 0.0947], ["Mn", "1b", 0.0085, 0.5, 0.6057], ["Fe", "1b", 0.5082, 0.5, 0.4905], ["P", "1a", 0.3099, 0, 0.7199], ["P", "1a", 0.8126, 0, 0.3755], ["P", "1b", 0.1856, 0.5, 0.2356], ["P", "1b", 0.6943, 0.5, 0.8642]], "relaxed_in": "r²SCAN", "starting_structure": "a calculated one from the Materials Project"}, "ground_state": {"method": "r²SCAN", "program": "dft", "energy_above_hull_meV_per_atom": 4, "magnetic_order": "antiferromagnetic"}, "notes_on_the_results": {"notes": ["The plasma frequency is 2.10 eV along b, 1.83 along a and 1.24 normal to the ab plane, with a root mean square of 1.76. On their own k-mesh, these sums have 0.37 states per eV and atom at the Fermi level.", "The resistivity times λ is 27.9 × 10⁻¹⁶ Ω m² at 7° from a, 29.3 along b and 65.4 at 7° from the normal to the ab plane, with a harmonic mean of 35.2."]}, "run_times": {"this_property": ["r²SCAN single point with band energies, 6 runs (16 atoms, 512 k-points, spin-polarised): from 68 s (bands at 110 k-points) to 2.5 min (bands at 320 k-points) on 16 vCPUs (AMD EPYC), summing to 10 min.", "BoltzTraP2, band interpolation and Boltzmann transport, 3 runs (16 atoms, 10 bands): from 6 s (278 irreducible k-points) to 8 s (771 irreducible k-points) on 4 vCPUs (AMD EPYC), summing to 21 s.", "Together these used 2.8 vCPU-hours."]}}